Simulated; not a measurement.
{"formula": "Ba2InTiS5", "space_group": "Cmc2_1", "property": "lattice thermal conductivity", "of": {"temperature_K": 300}, "method": {"name": "the phonons' Boltzmann equation with three-phonon, four-phonon and isotope scattering but none by spins, and wave-like tunnelling between branches, on forces from r²SCAN+rVV10", "program": "The DFT code, phono3py 4.13 and FourPhonon 1.3, with our own scripts for the force constants", "known_error": "In our test of r²SCAN near 300 K on 44 crystals that are bonded in three dimensions, it lay typically 13% above single crystals' measured values and 50% above polycrystals', and one in ten was off by a factor of 2. None of those was a metal or a magnet, or held hydrogen."}, "notes": ["The crystal is taken as perfectly ordered, and any mixing of its elements on one kind of site, as in a solid solution, would usually lower the conductivity, and greatly if their masses differ widely.", "The conductivity is a mean over directions, for the perfect lattice as it is at 0 K, whether or not that survives to this temperature.", "The force constants were fitted to the forces in 78 randomly displaced supercells, with Born charges found by perturbation theory with PBEsol+U, on the crystal as relaxed in that, with a U of 4 eV on Ti.", "The forces are those of the antiferromagnetic state that was calculated, at 0 K. Heat that the spins carry is left out, and so is their scattering of phonons. That scattering would lower the lattice's part, above all where the spins are disordered. In our test at 300 K, MnF₂, MnO and MnTe, and NiO and Fe₂O₃ with a U, came out at 0.7 to 1.4 times their measured conductivities, but Cr₂O₃ at 3.4 times.", "The strongest bonds set the cubic forces' share, which says little of a loosely held atom.", "The carriers' medians are weighted by the heat that each mode carries, and that of the free path needn't be the product of the other two. These medians follow whichever modes still carry the heat, so more scattering can raise them.", "The carriers' speed along a direction is only its part that way, and the figures that name no direction are of the mean.", "Branches are counted from the lowest at each wavevector.", "The phonons' mesh has 390 wavevectors, and a listed mode's share of the heat is that of all its equivalent wavevectors together. The modes nearest Γ also stand for the longer waves that the mesh misses, so their shares, and those of the lowest frequencies, depend on the mesh.", "Tunnelling between branches is in the conductivity, and is left out of the shares of the heat and of the medians.", "An element's sites are numbered in the order in which the structure lists them.", "The heat capacity and the diffusivity too are the vibrations' alone.", "Wavevectors q are in the reciprocal axes of the conventional cell.", "The remaining notes are on the crystal's structure and ground state.", "Without a U, the gap in r²SCAN+rVV10 of a compound with moments on an open d shell can be several times too narrow.", "r²SCAN+rVV10 can choose the wrong magnetic order, or give one to a crystal that really has none."], "values": {"conductivity_W_per_m_K": 1.6, "conductivity_by_axis_W_per_m_K": {"a": 2.3, "b": 1.0, "c": 1.4}, "isotopically_pure_conductivity_W_per_m_K": 1.6, "conductivity_in_100_nm_grains_W_per_m_K": 1.2, "conductivity_by_axis_within_one_100_nm_grain_W_per_m_K": {"a": 1.8, "b": 0.74, "c": 0.94}, "frequency_below_which_heat_is_carried_in_100_nm_grains_cm-1": {"50%": 47, "90%": 164}, "percent_of_heat_by_the_lowest_three_branches_in_100_nm_grains": 54, "lattice_thermal_diffusivity_mm2_per_s": 1.0, "isochoric_heat_capacity_MJ_per_m3_K": 1.54, "heat_carriers": {"median_free_path_nm": 32, "median_speed_km_per_s": 2.3, "median_lifetime_ps": 10, "percent_of_heat_capacity_that_carries_half_the_heat": 0.54}, "heat_carriers_along_the_best_direction": {"median_speed_km_per_s": 1.8, "median_lifetime_ps": 7.6, "percent_of_heat_capacity_that_carries_half_the_heat": 0.67}, "heat_carriers_along_the_worst_direction": {"median_speed_km_per_s": 1.8, "median_lifetime_ps": 14, "percent_of_heat_capacity_that_carries_half_the_heat": 0.15}, "frequency_below_which_heat_is_carried_cm-1": {"50%": 39, "90%": 125}, "percent_of_heat_by_frequency_cm-1": {"0 to 20": 16, "20 to 40": 40, "40 to 60": 19, "60 to 80": 8, "80 to 100": 5, "100 to 120": 3, "120 to 140": 1, "140 to 160": 2, "160 to 180": 1, "180 to 200": 1, "over 200": 5}, "percent_of_heat_by_branch": {"1": 22, "2": 21, "3": 23, "4": 5, "5": 5, "6": 1, "7 to 54": 23}, "modes_that_carry_the_most_heat": [{"branch": 3, "at": "q = (0, 0, 1/5)", "equivalent_wavevectors": 2, "frequency_cm-1": 23, "speed_km_per_s": 4.2, "lifetime_ps": 58, "percent_of_heat": 5.2}, {"branch": 1, "at": "q = (1/13, 0, 0)", "equivalent_wavevectors": 2, "frequency_cm-1": 17, "speed_km_per_s": 2.7, "lifetime_ps": 62, "percent_of_heat": 3.0}, {"branch": 2, "at": "q = (0, 1/3, 0)", "equivalent_wavevectors": 2, "frequency_cm-1": 17, "speed_km_per_s": 2.6, "lifetime_ps": 67, "percent_of_heat": 3.0}, {"branch": 3, "at": "q = (1/13, 1/3, 0)", "equivalent_wavevectors": 4, "frequency_cm-1": 39, "speed_km_per_s": 4.1, "lifetime_ps": 16, "percent_of_heat": 2.9}, {"branch": 3, "at": "q = (1/13, 0, 0)", "equivalent_wavevectors": 2, "frequency_cm-1": 30, "speed_km_per_s": 4.5, "lifetime_ps": 21, "percent_of_heat": 2.9}, {"branch": 3, "at": "q = (1/13, 1/3, 1/5)", "equivalent_wavevectors": 8, "frequency_cm-1": 45, "speed_km_per_s": 3.8, "lifetime_ps": 10, "percent_of_heat": 2.8}, {"branch": 1, "at": "q = (1/13, 0, 1/5)", "equivalent_wavevectors": 4, "frequency_cm-1": 20, "speed_km_per_s": 2.3, "lifetime_ps": 48, "percent_of_heat": 2.7}, {"branch": 2, "at": "q = (1/13, 0, 1/5)", "equivalent_wavevectors": 4, "frequency_cm-1": 21, "speed_km_per_s": 2.5, "lifetime_ps": 34, "percent_of_heat": 2.3}], "heat_capacity_weighted_anharmonic_linewidth_percent_of_frequency": 2.8, "cubic_forces_at_classical_thermal_displacements_percent_of_harmonic": 20, "four_phonon_percent_of_heat_carrying_phonons_scattering": 9, "tunnelling_percent_of_conductivity": 10}, "structure": {"cell": {"a": 4.032, "b": 17.67, "c": 12.64}, "sites": [["Ba", "4a", 0, 0.1189, 0], ["Ba", "4a", 0, 0.1391, 0.3855], ["In", "4a", 0, 0.4459, 0.2423], ["Ti", "4a", 0, 0.2164, 0.6698], ["S", "4a", 0, 0.0561, 0.631], ["S", "4a", 0, 0.2901, 0.0493], ["S", "4a", 0, 0.31, 0.3066], ["S", "4a", 0, 0.3477, 0.6873], ["S", "4a", 0, 0.4948, 0.9129]], "relaxed_in": "r²SCAN+rVV10", "starting_structure": "a calculated one from the Alexandria database"}, "ground_state": {"method": "r²SCAN+rVV10", "program": "dft", "energy_above_hull_meV_per_atom": 50, "magnetic_order": "antiferromagnetic"}, "notes_on_the_results": {"notes": ["The conductivity would be 10% higher without four-phonon scattering, and 1% lower in the relaxation-time approximation.", "Our own correction for the longest sound waves, which phono3py's mesh samples poorly, gives 15% of the conductivity.", "The grains' walls are taken to scatter every phonon. The conductivity in grains includes 0.15 W/(m K) of tunnelling, which was calculated again with the walls' scattering added to the modes' widths. The values by axis within one grain include tunnelling.", "Tunnelling isn't calculated again for the mean values without four-phonon scattering and with one isotope of each element, but is held at 0.15 W/(m K).", "By the fitted force constants, the lowest optical mode at Γ is 52 cm⁻¹, moving the atoms mostly along b, with 69% of its kinetic energy on Ba (36% on Ba2 and 33% on Ba1), 17% on In and 14% on S; and the lowest mode of the waves that double the cell, at q = (0, 0, 1/2), is 31 cm⁻¹, moving the atoms mostly along b, with 49% of its kinetic energy on Ba (26% on Ba2 and 24% on Ba1), 24% on S and 20% on In. Under 40 cm⁻¹ the fit can be off by tens of cm⁻¹, and can hide a weak instability. A mode can be low because its atoms are heavy, so these shares needn't show which atom is held most loosely.", "A separate calculation of its harmonic spectrum, by frozen waves, found no imaginary mode at its own wavevectors."]}, "run_times": {"this_property": ["Drawing of randomly displaced supercells: 2 s on 4 vCPUs (AMD EPYC).", "r²SCAN+rVV10 single point, 82 runs (spin-polarised): from 22 s (54 atoms, 2×2×2 k-mesh) to 4.0 min (90 atoms, 2×2×2 k-mesh) on 16 vCPUs, summing to 97 min.", "PBEsol+U single point, 4 runs (18 atoms, spin-polarised): from 28 s (20 k-points, light settings) to 67 s (24 k-points) on 4 vCPUs (Intel Xeon), summing to 2.7 min.", "PBEsol+U single point (18 atoms, 120 k-points, spin-polarised): 44 s on 16 vCPUs (Intel Xeon).", "PBEsol+U search for the lowest filling of the orbitals, 2 runs (18 atoms, 10 k-points, spin-polarised, light settings): 44 s to 3.4 min each on 4 vCPUs (Intel Xeon).", "PBEsol+U relaxation (18 atoms, 24 k-points, spin-polarised, 7 steps): 16 s on 16 vCPUs (AMD EPYC).", "PBEsol+U single point with band energies, 2 runs (18 atoms, 120 k-points, spin-polarised): 14 s (bands at 6 k-points) and 40 s (bands at 63 k-points) on 16 vCPUs.", "PBEsol+U DFPT permittivity and Born charges with their ground state (18 atoms, 40 k-points, 384-point k-mesh for the field's response in a reduced basis, spin-polarised): 15 min on 32 vCPUs (Intel Xeon).", "phono3py and FourPhonon, phonon Boltzmann transport with three-phonon scattering and randomly sampled four-phonon processes, after a fit of force constants to given forces (18 atoms, 390 three-phonon q-points): 5.3 min on 16 vCPUs (AMD EPYC).", "Together these used 36 vCPU-hours."]}}